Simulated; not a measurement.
{"formula": "CsPbTmBr6", "space_group": "P312", "property": "refractive index and optical absorption", "method": {"name": "r²SCAN+rVV10 by independent particles, moved to HSE06's gap, without excitons, local fields, phonons or spin–orbit coupling", "program": "Our DFT code (and our DFT code for the ground state's spin–orbit coupling)", "known_error": "We have no test with 4f electrons held in the core, and in our tests on 54 other crystals with direct gaps over 1.2 eV, it missed the refractive index measured below the gap by 3% on average."}, "notes": ["If p, d or f levels of Pb form a band edge, spin–orbit coupling mixes them, which can shrink the spread between polarisations. The 4f electrons of Tm are held in the core, so every transition from or to them is missing, and the real crystal can absorb light below these onsets.", "The onsets share the error of HSE06's gap. In our tests on ten halides of Tl or Pb, HSE06 without spin–orbit coupling missed the measured gap by 0.3 eV on average, either way.", "In our tests on five halides of Tl or Pb, HSE06's gap with the coupling was 0.4 to 1.0 eV narrower than the measured one.", "Coordinates of k are in the reciprocal axes of the conventional cell.", "The remaining notes are on the crystal's structure and ground state.", "Tm is calculated as trivalent, with its 4f electrons held in the core, so their moment and levels are left out. Its PAW file is pslibrary's, regenerated with an added f projector that was set by agreement with VASP.", "Tm's empty 4f level may really lie below the conduction band, and narrow the gap.", "The gap in r²SCAN+rVV10 is usually too narrow, unless a real 4f level lies inside it.", "With spin–orbit coupling a gap in r²SCAN+rVV10 is usually too narrow, so it needn't be nearer the real one than the gap without."], "structure": {"cell": {"a": 7.576, "c": 7.449}, "sites": [["Cs", "1a", 0, 0, 0], ["Pb", "1d", "1/3", "2/3", 0.5], ["Tm", "1f", "2/3", "1/3", 0.5], ["Br", "6l", 0.3913, 0.0258, 0.7201]], "relaxed_in": "r²SCAN+rVV10", "starting_structure": "a calculated one from the Alexandria database"}, "values": {"refractive_index_at_long_wavelengths": 1.83, "electronic_permittivity": 3.34, "refractive_index_at_589_nm": 1.88, "refractive_index_at_589_nm_by_polarisation": {"across c": 1.9, "along c": 1.85}, "birefringence_at_long_wavelengths": 0.04, "birefringence_at_589_nm": 0.049, "abbe_number": 22, "onset_of_direct_absorption_at_1_per_μm_eV": 4.94, "onset_above_band_gap_eV": 0.01, "onset_of_direct_absorption_at_10_per_μm_eV": 5.05, "direct_absorption_at_589_nm_per_μm": 0, "efficiency_of_an_ideal_solar_cell_0.5_μm_thick_by_direct_absorption_percent": 0.0}, "ground_state": {"method": "r²SCAN+rVV10", "program": "Our DFT code, and our DFT code for spin–orbit coupling", "energy_above_hull_meV_per_atom": 47, "magnetic_order_without_4f_moments": "none"}, "notes_on_the_results": {"notes": ["Every transition is moved up by 0.51 eV, which makes the least direct gap 4.94 eV, as in HSE06. That is also its band gap, to within 0.02 eV.", "The transition across r²SCAN+rVV10's least direct gap, at a point near k = (0.33, 0.33, 0.29), is allowed: its Kane energy 2|p|²/m is 2.48 eV, as a mean over polarisations (3.7 across c and 0.00 along c).", "Some polarisation reaches 1 per μm at 4.94 eV, and at 5.08 eV all of them do, a spread of 0.14 eV. By axis, it is first reached at 4.94 eV across c and 5.08 eV along c.", "Up to 12 eV, the mean ε₂, smoothed by 0.1 eV, has peaks of 6.0 at 5.3 eV, 5.6 at 5.9 eV, 5.1 at 6.8 eV and 2.9 at 9.2 eV.", "The mean indices, the absorption, its onsets and the efficiency are from n and k averaged over the three principal polarisations, whose permittivities are the eigenvalues of the complex tensor. The electronic permittivity is the mean of those eigenvalues in the static limit, and so needn't be the mean index squared.", "Spin–orbit coupling, which is left out, narrows the least direct gap by an estimated 0.98 eV, and may move the onsets by as much. That estimate is from r²SCAN's gaps with and without the coupling, in our DFT code.", "The remaining notes are on the crystal's structure and ground state.", "The earlier builds can't add it with PAW files that hold 4f electrons in the core. The two runs' gaps are 3.44 eV with the coupling and 4.42 eV without it, and the gap that is given adds that change to the ground state's own."]}, "run_times": {"this_property": ["Our DFT code, HSE06 single point with band energies (9 atoms, 3×3×3 k-mesh, bands at 6 k-points): 2.0 min on 16 vCPUs (Intel Xeon).", "Our DFT code, r²SCAN+rVV10 single point with independent-particle optics (9 atoms, 4×4×4 k-mesh, 105 bands, k·p interpolation between the k-points): 59 s on 4 vCPUs (Intel Xeon).", "Our DFT code, r²SCAN+rVV10 single point with independent-particle optics (9 atoms, 4×4×4 k-mesh, 1 k-point for the optics, 34 empty bands): 39 s on 4 vCPUs (Intel Xeon).", "Together these used 39 vCPU-minutes."]}}